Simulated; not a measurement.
{"formula": "K6Pb2O5", "space_group": "P-1", "property": "band gap", "method": {"name": "HSE06, without phonons or spin–orbit coupling, but for the values that name the coupling", "program": "dft", "known_error": "In our tests on 150 semiconductors to which it gave 1 to 4 eV, HSE06 missed the measured gap by 0.3 eV on average, and was up to about 1 eV too narrow in ionic ones."}, "notes": ["The change that spin–orbit coupling makes to the gap is from HSE06 made self-consistent with it.", "Coordinates of k are in the reciprocal axes of the conventional cell."], "values": {"band_gap_eV": 3.08, "gap_type": "direct", "valence_top_at": "zone-boundary point k = (0.5, 0, 0)", "conduction_bottom_at": "zone-boundary point k = (0.5, 0, 0)", "least_direct_gap_eV": 3.08, "band_gap_with_spin_orbit_eV": 3.09, "least_direct_gap_with_spin_orbit_eV": 3.09}, "structure": {"cell": {"a": 6.408, "b": 7.6, "c": 12.455, "alpha": 78.82, "beta": 84.11, "gamma": 87.73}, "sites": [["K", "2i", 0.0678, 0.3928, 0.1349], ["K", "2i", 0.0906, 0.8672, 0.1246], ["K", "2i", 0.185, 0.0507, 0.3771], ["K", "2i", 0.1958, 0.5122, 0.378], ["K", "2i", 0.2771, 0.7005, 0.6254], ["K", "2i", 0.4198, 0.407, 0.8835], ["Pb", "2i", 0.2569, 0.2103, 0.6363], ["Pb", "2i", 0.4116, 0.8704, 0.8543], ["O", "2i", 0.0147, 0.242, 0.5265], ["O", "2i", 0.1173, 0.3827, 0.743], ["O", "2i", 0.1467, 0.9483, 0.7446], ["O", "2i", 0.245, 0.6735, 0.9777], ["O", "2i", 0.4212, 0.3067, 0.2422]], "relaxed_in": "r²SCAN", "starting_structure": "a calculated one from the Materials Project"}, "ground_state": {"method": "r²SCAN", "program": "dft", "energy_above_hull_meV_per_atom": 0, "band_gap_eV": 2.53, "band_gap_with_spin_orbit_eV": 2.53, "magnetic_order": "none"}, "notes_on_the_results": {"notes": ["The valence bands are as high at the zone-boundary point k = (0.5, 0.5, 0), to within 0.01 eV."]}, "run_times": {"this_property": ["HSE06 single point with band energies (26 atoms, 18 k-points, bands at 7 k-points): 51 s on 32 vCPUs (AMD EPYC).", "HSE06 single point (26 atoms, 8 k-points): 21 s on 16 vCPUs (AMD EPYC).", "HSE06+SOC single point (26 atoms, 8 k-points): 89 s on 32 vCPUs (AMD EPYC).", "Together these used 80 vCPU-minutes."]}}